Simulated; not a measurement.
{"formula": "Rb2CdGeCl6", "space_group": "Fm-3m", "property": "spin–orbit splittings at the band edges", "method": {"name": "r²SCAN with spin–orbit coupling", "program": "dft", "known_error": "In our tests on 11 semiconductors with no atom heavier than tellurium, r²SCAN's split-off energies were typically 5% under the measured ones (in Carrier and Wei, arXiv:cond-mat/0403409), while its gaps are usually too narrow, and its spin splittings have had only one test against measurement (Sakano et al., arXiv:1205.3005)."}, "notes": ["The bands, and so the gap, were made self-consistent with spin–orbit coupling, with no atom moved.", "The crystal has an inversion, which with time reversal keeps every level twofold, so no band's spins are split.", "The remaining notes are on the crystal's structure and ground state.", "The gap of a halide in r²SCAN+rVV10 is typically 25 to 35% too narrow, by our tests."], "values": {"r²SCAN_gap_without_the_coupling_eV": 2.08, "r²SCAN_gap_with_the_coupling_eV": 2.08, "valence_top_at": "X", "conduction_bottom_at": "L", "valence_spin_splitting_meV": 0, "valence_spin_splitting_coefficient_α_eV_Å": 0, "conduction_spin_splitting_meV": 0, "conduction_spin_splitting_coefficient_α_eV_Å": 0}, "structure": {"cell": {"a": 10.385}, "sites": [["Rb", "8c", 0.25, 0.25, 0.25], ["Cd", "4a", 0, 0, 0], ["Ge", "4b", 0.5, 0.5, 0.5], ["Cl", "24e", 0.2497, 0, 0]], "relaxed_in": "r²SCAN+rVV10", "starting_structure": "a calculated one from the Open Quantum Materials Database"}, "ground_state": {"method": "r²SCAN+rVV10", "program": "dft", "energy_above_hull_meV_per_atom": 42, "magnetic_order": "none"}, "notes_on_the_results": {"notes": ["Without the coupling, neither edge is a threefold level that lies clear of the other bands, so no split-off energy is given."]}, "run_times": {"this_property": ["r²SCAN single point, 2 runs (10 atoms): 9 s (3×3×3 k-mesh) and 12 s (5×5×5 k-mesh) on 4 vCPUs (Intel Xeon).", "r²SCAN single point with band energies, 4 runs (10 atoms, 3×3×3 k-mesh): from 6 s (bands at 15 k-points) to 14 s (bands at 22 k-points) on 4 vCPUs (Intel Xeon), summing to 40 s.", "r²SCAN+SOC single point with band energies (10 atoms, 3×3×3 k-mesh, with a search for the band edges over many further k-points): 9 s on 16 vCPUs (Intel Xeon).", "Together these used 6.5 vCPU-minutes."]}}